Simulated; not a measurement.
{"formula": "Ag3PS4", "space_group": "Pmn2_1", "property": "spontaneous polarisation and its reversal", "method": {"name": "r²SCAN, with a search for a non-polar structure from which the Berry phase could be followed, at 0 K", "program": "The DFT code, with our own scripts for that search"}, "notes": ["The reference was relaxed with its symmetry held, and is given with its own axes, origin and order of sites.", "The remaining notes are on the crystal's structure and ground state.", "r²SCAN puts Cu's and Ag's filled d levels too high, so such a compound's gap is typically 0.6 to 1.1 eV too narrow, and can close."], "caution": "Some of these results are doubtful; see the notes after them.", "structure": {"cell": {"a": 7.638, "b": 6.907, "c": 6.51}, "sites": [["Ag", "2a", 0, 0.1479, 0], ["Ag", "4b", 0.2234, 0.2996, 0.4452], ["P", "2a", 0, 0.8054, 0.4688], ["S", "2a", 0, 0.0763, 0.6011], ["S", "2a", 0, 0.8084, 0.1543], ["S", "4b", 0.2202, 0.6568, 0.567]], "relaxed_in": "r²SCAN", "starting_structure": "a measured one from the Crystallography Open Database"}, "values": {"spontaneous_polarisation_μC_per_cm2": null, "switching_barrier_upper_bound_meV_per_atom": null, "polar_well_depth_upper_bound_meV_per_atom": null, "ideal_switching_field_upper_bound_MV_per_cm": null, "reference_energy_above_the_crystal_meV_per_atom": 277, "reference_structure": {"space_group": "Pmmn", "origin_choice": 2, "cell": {"a": 5.755, "b": 7.68, "c": 7.599}, "sites": [["Ag", "2a", 0.25, 0.25, 0.138], ["Ag", "4e", 0.25, 0.5411, 0.6668], ["P", "2b", 0.25, 0.75, 0.199], ["S", "2a", 0.25, 0.25, 0.8145], ["S", "2b", 0.25, 0.75, 0.9366], ["S", "4e", 0.25, 0.5206, 0.3386]]}}, "ground_state": {"method": "r²SCAN", "program": "dft", "energy_above_hull_meV_per_atom": 0, "magnetic_order": "none"}, "notes_on_the_results": {"notes": ["No polarisation or barrier is given. The reference is a non-polar structure halfway to the reversed crystal, but it has no gap, or one under 0.15 eV, in r²SCAN (whose gaps are usually too narrow). Routes that move the atoms far, as a large turn of a group does, or that shear the cell much, as sliding layers do, aren't tried.", "With no path to it, a reference this high says little of how firmly the crystal is polar, and no depth is given for the polar well."], "on_the_method": {"known_error": "In our tests on eight crystals a second program repeated the reference's energy within about 4 meV per atom, but those references all had sound paths to their crystals, and lay less than 200 meV per atom above them."}}, "run_times": {"this_property": ["r²SCAN relaxation (16 atoms, 36 k-points, 20 steps): 7.8 min on 4 vCPUs (Intel Xeon).", "r²SCAN relaxation (16 atoms, 120 k-points, 7 steps): 81 s on 16 vCPUs (AMD EPYC).", "r²SCAN single point (16 atoms, 280 k-points): 19 s on 16 vCPUs (AMD EPYC).", "Together these used 58 vCPU-minutes."]}}